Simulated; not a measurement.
{"material": "amorphous SiO₂/largely crystalline HfO₂ with an oxide layer of Mg, at 3.6×10¹⁴ cations/cm²", "family": "thinner and thicker dipole layers between amorphous silica and largely crystalline hafnia", "design": {"dopant": "Mg", "codopant": null, "share": 50, "cations": 4}, "added_cations_1e14_per_cm2": {"Mg": 3.63}, "method": "Learned potentials made this structure. NEP89 quenched the two films, and PET-MAD relaxed them, and then, with every mass set to 25 u, melted the middle of the stack at 5000 K, held it at 3200 K for 4.5 ps, cooled it to 1400 K in 9 ps and then to 100 K, and relaxed it. r²SCAN at 500 eV (PAW, Γ point, dipole correction) then relaxed it for up to 12 steps, towards 0.12 eV/Å. Atoms tagged 0 stayed where the potentials put them, and those tagged 2 moved as one body. The undoped stacks' and crystalline oxides' values were calculated beforehand in the DFT code, with the same PAW files. A threshold shift is the vacuum step of a blank, which is the same stack with a layer of HfO₂, less this stack's. The blank's layer has as many cations as this one. What HSE06 adds to the blank is taken from a blank with eight. No cell was tested for whether bonds still join the silica to the hafnia.", "check_against_measurements": "At this dose the method failed its check. With La, Al and Y, mean shifts from the blank were 0.165 V off, where predicting no shift gives 0.166, though the three came out in the measured order. From the stack with no layer, which wasn't the check's zero, they were 0.05 V off. The measured values were interpolated or scaled from other doses, and the other elements and quantities are unchecked at this one. Measured with Mg alone, in other stacks: −0.2 V (Ritzenthaler et al., ICICDT 2015) and −0.5 V (Sato et al., VLSI Symposium 2008), both at unknown doses.", "limits": "There is no silicon channel, gate metal or fixed charge, and the layer was put at the interface by hand. The potentials have no explicit long-range electrostatics. PET-MAD's energies favour large dipoles more than r²SCAN's do, so it probably exaggerates differences between layers. The slab's free faces can set its gap. The melt's height is fixed by an assumed volume for each oxide, which the added thickness mostly repeats.", "note": "This is one small glass. Its step scatters from glass to glass by 0.6 to 1.2 V, depending on the layer, so only the mean of many is a prediction. A state's shares are as the DFT code divides it among the atoms, and another division would give other shares.", "zero_of_the_shifts": "The blank only adds HfO₂ to HfO₂, which should shift nothing, yet its vacuum step lies 0.21 ± 0.05 V from that of the stack with no layer, for an unknown cause. So the zero of these shifts is unsure by about that much, and those from the blank were mostly more negative than the measured ones.", "threshold_shift_of_all_cells_V": {"mean": -0.235, "standard_error": 0.078, "cells": 127, "mean_from_the_stack_with_no_layer": -0.021}, "r2SCAN": {"vacuum_step_hafnia_less_silica_eV": -1.581, "slab_gap_eV": 3.322, "highest_filled_state_shares": {"O": 0.95, "Si": 0.04, "Hf": 0.0, "Mg": 0.01}, "lowest_empty_state_shares": {"O": 0.38, "Si": 0.0, "Hf": 0.61, "Mg": 0.0}, "threshold_shift_V": 0.521, "largest_force_left_eV_per_angstrom": 0.074, "dopants": {"Mg": {"effective_coordination_number": 3.48, "oxygen_bond_angstrom": 1.936, "share_of_its_oxygens_on_Si": 0.93, "share_of_its_oxygens_on_Hf": 0.43}}, "Si_O_Si_bridges": 39, "oxygens_on_one_Si": 18, "O_O_bonds": 0}, "structure_from_the_learned_potentials": {"cell_angstrom": [10.5, 10.5, 27.0], "elements": "O O Si O O O O Si Si O O Si O O O Si O O Si Si Si O O Si O O O Si O O Si Si O O O O O Si Si O O O Si Si O O Si O O Si O O O O O O O O O Si O Si Si O O O O Si Si O O Si Hf O O O Hf Hf O O O Hf O Hf O Hf Hf O O Hf Hf O O O O Hf O O O O Hf Hf O Hf Hf O O O O O O O O O Hf Hf Hf Hf O O O O O Hf O O Hf O O O O Hf O O O Hf Hf O O O Hf O O O Mg O O O O Mg Mg Mg", "tags": "10001011101011000110110111110011001110110101000100010101111001010000100011221212111121222222212221121212211211221112122212211111111212221122122111111111", "positions_angstrom": [[8.523, 2.921, 10.105], [0.514, 7.755, 7.846], [7.578, 5.099, 5.885], [5.448, 2.96, 7.239], [9.327, 0.513, 11.122], [6.96, 9.418, 5.668], [7.165, 0.331, 13.41], [7.858, 3.666, 11.354], [3.333, 0.134, 9.336], [1.35, 4.02, 5.301], [1.657, 4.529, 14.974], [0.034, 3.964, 6.285], [2.051, 9.966, 13.762], [5.277, 1.899, 17.876], [3.249, 5.728, 5.531], [6.077, 6.374, 8.139], [7.47, 6.648, 5.311], [9.692, 6.43, 9.349], [9.524, 1.546, 9.958], [3.808, 7.034, 6.295], [5.247, 5.004, 10.398], [6.214, 4.109, 11.354], [5.039, 7.69, 5.466], [7.52, 1.807, 13.977], [8.516, 5.067, 11.878], [4.105, 4.806, 13.854], [7.231, 9.154, 10.053], [1.754, 2.002, 11.086], [6.71, 7.757, 7.572], [0.316, 5.029, 7.476], [6.2, 10.336, 9.51], [2.526, 5.276, 13.752], [4.504, 6.445, 7.669], [2.979, 3.756, 7.372], [7.776, 2.718, 12.654], [0.499, 2.218, 10.104], [6.71, 5.524, 13.794], [4.164, 3.02, 8.196], [8.327, 5.521, 13.464], [8.719, 9.197, 14.887], [4.05, 3.232, 5.048], [1.749, 5.766, 9.584], [5.555, 2.891, 5.633], [9.483, 7.801, 15.063], [9.461, 0.794, 8.479], [3.743, 1.508, 8.604], [9.966, 0.881, 6.949], [4.663, 9.736, 9.507], [0.534, 10.145, 6.637], [2.902, 4.169, 5.781], [2.411, 9.718, 8.376], [6.193, 6.189, 9.739], [6.595, 4.036, 5.121], [3.933, 5.602, 11.099], [0.008, 2.388, 6.673], [2.573, 0.645, 10.689], [7.961, 1.893, 18.33], [2.606, 3.358, 10.713], [1.708, 5.053, 12.34], [0.559, 6.25, 8.487], [9.084, 4.483, 5.719], [2.134, 1.015, 13.947], [1.488, 8.949, 7.291], [4.722, 4.013, 9.299], [8.576, 0.774, 6.139], [6.12, 1.372, 5.458], [6.996, 5.216, 7.42], [7.029, 0.372, 6.394], [2.406, 4.977, 10.858], [2.605, 8.134, 6.405], [6.599, 0.377, 8.018], [6.583, 7.89, 5.947], [8.538, 3.72, 17.734], [3.784, 7.572, 15.883], [6.625, 5.578, 21.944], [1.706, 0.33, 20.138], [6.422, 0.242, 18.033], [2.817, 9.077, 20.42], [6.806, 3.945, 16.922], [9.483, 3.828, 19.939], [3.624, 1.666, 14.062], [10.426, 3.025, 14.823], [6.187, 0.205, 16.021], [5.085, 4.062, 17.942], [4.183, 2.08, 21.908], [4.027, 7.503, 17.815], [0.231, 0.326, 21.525], [4.236, 0.33, 19.944], [9.432, 2.079, 21.899], [2.82, 2.079, 20.429], [8.067, 5.577, 20.416], [9.43, 5.582, 21.895], [6.627, 9.073, 21.944], [5.571, 6.088, 17.896], [1.374, 2.078, 21.952], [5.482, 0.324, 21.529], [4.234, 3.827, 19.945], [3.389, 0.245, 16.396], [7.986, 9.117, 18.305], [6.953, 3.825, 20.137], [1.882, 4.199, 17.158], [5.48, 7.325, 21.522], [9.01, 6.968, 13.743], [5.481, 3.826, 21.53], [8.069, 2.077, 20.422], [6.458, 7.543, 15.741], [0.885, 5.909, 17.628], [1.704, 3.828, 20.138], [8.923, 7.192, 16.526], [5.571, 8.332, 13.437], [9.481, 7.326, 19.933], [6.953, 0.326, 20.134], [10.334, 3.496, 16.76], [2.778, 9.015, 18.363], [4.599, 1.713, 15.799], [0.228, 3.827, 21.527], [10.463, 7.615, 17.781], [2.817, 5.579, 20.422], [1.373, 5.58, 21.946], [9.485, 0.331, 19.937], [8.221, 5.646, 18.377], [4.231, 7.325, 19.938], [6.626, 2.074, 21.948], [4.975, 6.764, 14.393], [0.405, 9.521, 17.569], [2.874, 6.855, 13.744], [1.911, 0.297, 17.636], [3.84, 3.58, 16.458], [6.167, 2.46, 14.592], [2.12, 2.274, 18.185], [5.546, 8.83, 18.003], [0.228, 7.327, 21.519], [0.523, 7.797, 15.506], [1.7, 7.328, 20.127], [4.183, 9.075, 21.894], [8.067, 9.076, 20.414], [6.769, 9.309, 14.7], [8.83, 1.841, 14.895], [6.951, 7.327, 20.127], [1.375, 9.074, 21.944], [7.142, 7.35, 17.638], [9.432, 9.078, 21.89], [4.182, 5.58, 21.9], [1.268, 1.558, 15.274], [7.609, 10.482, 11.57], [1.381, 1.927, 12.704], [6.32, 0.999, 10.577], [9.188, 4.494, 14.339], [3.219, 5.379, 18.248], [8.368, 7.725, 9.548], [5.676, 3.853, 13.343], [2.219, 8.376, 14.732]]}, "structure_after_r2SCAN": {"cell_angstrom": [10.5, 10.5, 27.0], "elements": "O O Si O O O O Si Si O O Si O O O Si O O Si Si Si O O Si O O O Si O O Si Si O O O O O Si Si O O O Si Si O O Si O O Si O O O O O O O O O Si O Si Si O O O O Si Si O O Si Hf O O O Hf Hf O O O Hf O Hf O Hf Hf O O Hf Hf O O O O Hf O O O O Hf Hf O Hf Hf O O O O O O O O O Hf Hf Hf Hf O O O O O Hf O O Hf O O O O Hf O O O Hf Hf O O O Hf O O O Mg O O O O Mg Mg Mg", "tags": "10001011101011000110110111110011001110110101000100010101111001010000100011221212111121222222212221121212211211221112122212211111111212221122122111111111", "positions_angstrom": [[8.559, 2.885, 10.06], [0.514, 7.755, 7.846], [7.578, 5.099, 5.885], [5.448, 2.96, 7.239], [9.315, 0.47, 11.122], [6.96, 9.418, 5.668], [7.368, 0.326, 13.42], [7.933, 3.666, 11.301], [3.346, 0.126, 9.332], [1.35, 4.02, 5.301], [1.997, 4.523, 14.968], [0.034, 3.964, 6.285], [2.379, 9.988, 13.772], [5.674, 1.88, 17.868], [3.249, 5.728, 5.531], [6.077, 6.374, 8.139], [7.47, 6.648, 5.311], [9.695, 6.412, 9.348], [9.546, 1.506, 9.971], [3.808, 7.034, 6.295], [5.298, 4.99, 10.389], [6.302, 4.122, 11.324], [5.039, 7.69, 5.466], [7.791, 1.795, 13.95], [8.648, 5.045, 11.791], [4.37, 4.792, 13.767], [7.227, 9.123, 10.031], [1.825, 2.005, 11.12], [6.71, 7.757, 7.572], [0.316, 5.029, 7.476], [6.201, 10.313, 9.5], [2.801, 5.29, 13.72], [4.504, 6.445, 7.669], [2.979, 3.756, 7.372], [7.833, 2.742, 12.624], [0.518, 2.167, 10.204], [6.972, 5.45, 13.799], [4.164, 3.02, 8.196], [8.568, 5.47, 13.391], [9.014, 9.146, 14.833], [4.05, 3.232, 5.048], [1.757, 5.781, 9.591], [5.555, 2.891, 5.633], [9.772, 7.733, 14.955], [9.461, 0.794, 8.479], [3.743, 1.508, 8.604], [9.966, 0.881, 6.949], [4.668, 9.718, 9.48], [0.534, 10.145, 6.637], [2.902, 4.169, 5.781], [2.411, 9.718, 8.376], [6.232, 6.19, 9.732], [6.595, 4.036, 5.121], [3.984, 5.624, 11.047], [0.008, 2.388, 6.673], [2.627, 0.647, 10.709], [8.394, 1.87, 18.327], [2.618, 3.38, 10.705], [1.858, 5.096, 12.38], [0.559, 6.25, 8.487], [9.084, 4.483, 5.719], [2.441, 1.033, 13.986], [1.488, 8.949, 7.291], [4.754, 3.994, 9.304], [8.576, 0.774, 6.139], [6.12, 1.372, 5.458], [6.996, 5.216, 7.42], [7.029, 0.372, 6.394], [2.453, 5.004, 10.849], [2.605, 8.134, 6.405], [6.599, 0.377, 8.018], [6.583, 7.89, 5.947], [8.973, 3.718, 17.743], [4.087, 7.506, 15.888], [7.121, 5.551, 21.942], [2.202, 0.303, 20.136], [6.835, 0.247, 18.046], [3.313, 9.05, 20.418], [7.237, 3.947, 16.965], [9.979, 3.801, 19.938], [3.925, 1.709, 14.078], [10.776, 3.012, 14.717], [6.531, 0.163, 16.052], [5.482, 4.053, 17.925], [4.679, 2.053, 21.906], [4.436, 7.489, 17.802], [0.727, 0.3, 21.523], [4.732, 0.304, 19.942], [9.928, 2.053, 21.898], [3.316, 2.053, 20.427], [8.563, 5.55, 20.414], [9.926, 5.556, 21.894], [7.123, 9.046, 21.943], [5.98, 6.057, 17.93], [1.87, 2.051, 21.95], [5.978, 0.297, 21.527], [4.73, 3.8, 19.943], [3.725, 0.189, 16.376], [8.485, 9.008, 18.29], [7.449, 3.798, 20.135], [2.252, 4.146, 17.123], [5.976, 7.298, 21.52], [9.225, 6.936, 13.636], [5.977, 3.799, 21.528], [8.565, 2.05, 20.42], [6.728, 7.521, 15.735], [1.227, 5.842, 17.635], [2.2, 3.801, 20.137], [9.216, 7.083, 16.392], [5.896, 8.3, 13.406], [9.977, 7.3, 19.931], [7.449, 0.299, 20.133], [10.684, 3.478, 16.681], [3.281, 9.041, 18.376], [4.927, 1.671, 15.823], [0.724, 3.801, 21.526], [10.718, 7.49, 17.731], [3.313, 5.552, 20.42], [1.869, 5.553, 21.944], [9.981, 0.304, 19.935], [8.724, 5.678, 18.367], [4.727, 7.298, 19.936], [7.122, 2.047, 21.946], [5.278, 6.736, 14.351], [0.87, 9.334, 17.547], [3.186, 6.861, 13.718], [2.274, 0.23, 17.641], [4.235, 3.569, 16.441], [6.49, 2.444, 14.681], [2.505, 2.239, 18.153], [5.996, 8.804, 18.006], [0.724, 7.3, 21.518], [0.809, 7.712, 15.372], [2.196, 7.301, 20.126], [4.679, 9.049, 21.893], [8.563, 9.05, 20.412], [7.072, 9.274, 14.701], [9.18, 1.822, 14.738], [7.447, 7.3, 20.125], [1.871, 9.048, 21.943], [7.523, 7.315, 17.604], [9.928, 9.051, 21.888], [4.678, 5.553, 21.898], [1.595, 1.557, 15.324], [7.595, 10.419, 11.555], [1.582, 1.963, 12.784], [6.319, 0.963, 10.584], [9.523, 4.452, 14.182], [3.612, 5.347, 18.234], [8.331, 7.648, 9.583], [5.906, 3.754, 13.35], [2.516, 8.37, 14.719]]}, "run_times": ["melt and quench of 2 cells with the learned potential PET-MAD, 64 runs (152 atoms): 2,771 to 5,399 s each on 4 vCPUs (AMD EPYC, Intel Xeon).", "r²SCAN relaxation, 128 runs (152 atoms): 72 to 537 s each on 16 vCPUs (AMD EPYC, Intel Xeon).", "HSE06 single point, 4 runs (152 atoms): 340 to 747 s each on 16 vCPUs (AMD EPYC, Intel Xeon)."]}